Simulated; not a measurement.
{"formula": "Sr8RhAgAu2", "space_group": "P2/m", "property": "electric field gradients and quadrupole couplings", "method": {"name": "r²SCAN", "program": "dft", "known_error": "These runs use's own PAW data, which differ from the ground state's."}, "notes": ["The gradients are for atoms at rest. Vzz is the tensor's principal value of largest size. A coupling is the size of eQVzz/h, for the isotope's tabulated quadrupole moment Q (Stone, IAEA, INDC(NDS)-0833, 2021). A site's number counts its element's sites in the structure's order.", "Spin–orbit coupling is left out, which can move the gradients at and beside Au. In our tests it moved some heavy elements' by next to nothing, and Bi's in Bi₂Se₃ by over half."], "caution": "Some of these results are doubtful; see the notes after them.", "structure": {"cell": {"a": 7.25, "b": 9.078, "c": 7.433, "beta": 90.44}, "sites": [["Sr", "2m", 0.2523, 0, 0.6861], ["Sr", "2n", 0.2723, 0.5, 0.6663], ["Sr", "4o", 0.228, 0.232, 0.1699], ["Rh", "1a", 0, 0, 0], ["Ag", "1b", 0, 0.5, 0], ["Au", "2l", 0.5, 0.2432, 0.5]], "relaxed_in": "r²SCAN", "starting_structure": "a calculated one from the Alexandria database"}, "values": {"sites": {"Sr1": {"Vzz_1e21_V_per_m2": -5.31, "asymmetry": 0.83, "isotope": "87Sr", "quadrupole_coupling_size_MHz": 39.2, "highest_NQR_line_MHz": 6.15}, "Sr2": {"Vzz_1e21_V_per_m2": 4.65, "asymmetry": 0.52, "isotope": "87Sr", "quadrupole_coupling_size_MHz": 34.3, "highest_NQR_line_MHz": 5.59}, "Sr3": {"Vzz_1e21_V_per_m2": 4.33, "asymmetry": 0.97, "isotope": "87Sr", "quadrupole_coupling_size_MHz": 32.0, "highest_NQR_line_MHz": 4.9}, "Rh": {"Vzz_1e21_V_per_m2": null}, "Ag": {"Vzz_1e21_V_per_m2": 1.63, "asymmetry": 0.67}, "Au": {"Vzz_1e21_V_per_m2": -2.23, "asymmetry": 0.2, "Vzz_axis": "at 58° to its shortest bond (to Sr)", "isotope": "197Au", "quadrupole_coupling_size_MHz": 29.5, "highest_NQR_line_MHz": 14.9}}}, "ground_state": {"method": "r²SCAN", "program": "dft", "energy_above_hull_meV_per_atom": 24, "magnetic_order": "none"}, "notes_on_the_results": {"notes": ["In 10²¹ V/m², Vzz comes out as −0.66 (asymmetry 0.68) at Rh. That isn't given as a value, since it changes much with the k-points.", "At Au, a coarser mesh of k-points changes the gradient by 23%.", "By Löwdin's projections in the DFT code, Au's d orbitals hold 9.70 electrons, and dxy + dx²−y² − (dxz + dyz)/2 − dz² is 0.00, with z along the axis of Vzz. These counts move charge from anions to cations, so they compare only between sites with like neighbours, and to about 0.03 electron. A positive imbalance makes Vzz more positive, but uneven p orbitals, which aren't counted, often outweigh it.", "The gradient at Au is less sure than the known error says. Those of linear gold(I) were 11 to 38% too small, and those of square-planar gold(III) up to 1.9 mm/s off, most of all where the measured one is near zero.", "At Sr1, Sr2, Sr3 and Ag, a coarser mesh of k-points may change the gradient by up to a quarter, or by 0.04 × 10²¹ V/m² where it is small.", "Where the asymmetry is near 1, Vzz's sign and axis say little."]}, "run_times": {"this_property": ["r²SCAN single point with electric field gradients (12 atoms, 360 k-points): 2.6 min on 4 vCPUs (Intel Xeon).", "r²SCAN single point with electric field gradients on a coarser k-mesh as a check (12 atoms, 200 k-points): 1.8 min on 4 vCPUs (Intel Xeon).", "r²SCAN single point (12 atoms, 200 k-points): 26 s on 16 vCPUs (AMD EPYC).", "Together these used 25 vCPU-minutes."]}}